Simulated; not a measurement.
{"conductor": "Ru (hcp)", "space_group": "P6_3/mmc (194)", "shape": "a free-standing wire along [0001]", "atoms_in_the_bare_cut's_repeat": "Ru24", "nominal_diameter_nm_at_r²SCAN's_lattice": 0.99, "series": ["The wires of Ru (hcp) along [0001]"], "about": "The ballistic conductance counts the channels that are open along the current, with the atoms at rest. It's the most that this perfect periodic structure could pass, with ideal contacts, and isn't a resistivity: a real line conducts far less once it's longer than a mean free path, and roughness can scatter its surface's states most.", "method": "Plane-wave PAW DFT in VASP, in r²SCAN, PBEsol and RPBE, at 450 eV, with the datasets Ru_pv, about 11 Å of vacuum and no dipole correction. The structure is r²SCAN's, and in PBEsol and RPBE it's scaled evenly to that method's own bulk volume, without being relaxed again. The self-consistent run, which gives the work function, has a Gaussian smearing of 0.06 eV, and k-points that span 60 Å or more. In its fixed potential we took the bands and their slopes at 45 k-points in r²SCAN, on a mesh that is 3 times as fine near the Fermi level. Our own script then continued each level linearly across its cell of that mesh, found the chemical potential at 300 K, and averaged the number of open channels over the electrons' energies. The bulk's values are calculated likewise, along the same direction. The nominal diameter and cross-section are those of a cylinder that holds the conductor's atoms at the bulk's mean volume for an atom. The excess energy is at 0 K, over as much of the bulk crystal as its atoms make. 1 fΩ m² is 10⁻¹⁵ Ω m², and one quantum is 77.5 µS.", "structure_found_by": "Of the round cuts of about this diameter through the crystal, we took the one that breaks the fewest bonds for its girth, by a count of bonds and not by DFT. It keeps r²SCAN's bulk lattice along its axis, in the shortest repeat. PBEsol relaxed all its atoms, both as cut and from a shaken start with no symmetry. The shaken one ended no lower, to within 8 meV, so r²SCAN then relaxed the other. Longer repeats and other packings weren't searched, so it needn't be the lowest form, and a real wire might reconstruct or break up. r²SCAN's relaxation has 0.1 eV of smearing, and k-points that span 40 Å or more. With those it also tried a start with parallel moments and one with mixed signs. The cell is 0.757 eV lower with moments, so it was relaxed again with them, and the other methods start from those. Each method's final run also started from larger moments, whose state is taken, with no further relaxation, if it's over 3 meV lower. r²SCAN was also searched again with its final run's settings, from parallel and mixed moments, and the lowest settled state is taken if it's over 3 meV lower, in that method alone and with no further relaxation. Another magnetic order may be lower still.", "tests": "Our sums gave free electrons' exact conductance within 1% in one, two and three dimensions, but they can miscount at a node or a small gap, usually upwards, unless the mesh there is very fine. Several metals' bulk conductances are within about 1% of those that a second code, our DFT code, gave by another method, and CoSi's and CuAl2's within 3%. A finer mesh moved most tested bulks' by at most about 1%. In six wires, of Cu, Ru, Mo, NiAl, CoSi and NbAs, a cutoff of 600 eV, 5 Å more vacuum or denser k-points in the self-consistent run moved r²SCAN's conductance by at most 1.3%, its excess energy by 0.2% and its work function by 0.09 eV (2%). Two other settings matter more. ", "lab_check": "The conductance hasn't been checked against measurements. The work functions missed our check, on 24 clean faces of ten elements, in films of 1.5 nm or more, against Derry, Kern and Worth's recommended values (as arXiv:1902.07811 quotes them). On average r²SCAN's were 0.28 eV (5.9%) off, PBEsol's 0.20 eV (4.2%) and RPBE's 0.41 eV (8.7%), mostly too low, where our mark was 5%. Their changes between faces were 38 to 43% off, against a mark of 35%, though about 89% had the right sign.", "doubts": ["Some of these results are doubtful; see the notes after them."], "results": {"r²SCAN": {"ballistic_conductance_along": {"[0001]": {"in_quanta_of_2e2_over_h": 6.31, "per_area_of_the_cross_section_per_fOhm_m2": 0.641, "the_bulk's_per_fOhm_m2": 1.68, "over_the_bulk's": 0.382, "quanta_with_the_chemical_potential_shifted_by_eV": {"-0.2": 7.9, "-0.1": 7.61, "+0.1": 6.48, "+0.2": 8.54}, "percent_in_the_up_spin": 50, "conductivity_over_the_bulk's_if_all_states_had_one_lifetime": 0.1}}, "density_of_states_at_the_chemical_potential_per_eV_and_atom_of_the_conductor": 1.01, "the_bulk's_density_of_states": 0.771, "work_function_eV": 4.34, "excess_energy_eV_per_atom": 1.194, "excess_energy_per_nominal_surface_J_m2": 3.48, "moments_in_the_atoms'_spheres_muB": {"least": -1.28, "most": 1.28, "sum": 0.0}}, "PBEsol": {"lengths_scaled_by": 0.9942, "ballistic_conductance_along": {"[0001]": {"in_quanta_of_2e2_over_h": 9.81, "per_area_of_the_cross_section_per_fOhm_m2": 1.01, "the_bulk's_per_fOhm_m2": 1.69, "over_the_bulk's": 0.596, "quanta_with_the_chemical_potential_shifted_by_eV": {"-0.2": 11.7, "-0.1": 9.49, "+0.1": 12.6, "+0.2": 13.5}, "percent_in_the_up_spin": 50, "conductivity_over_the_bulk's_if_all_states_had_one_lifetime": 0.186}}, "density_of_states_at_the_chemical_potential_per_eV_and_atom_of_the_conductor": 1.99, "the_bulk's_density_of_states": 0.777, "work_function_eV": 4.59, "excess_energy_eV_per_atom": 1.302, "excess_energy_per_nominal_surface_J_m2": 3.84, "moments_in_the_atoms'_spheres_muB": {"least": -0.41, "most": 0.41, "sum": 0.0}}, "RPBE": {"lengths_scaled_by": 1.0099, "ballistic_conductance_along": {"[0001]": {"in_quanta_of_2e2_over_h": 7.44, "per_area_of_the_cross_section_per_fOhm_m2": 0.741, "the_bulk's_per_fOhm_m2": 1.65, "over_the_bulk's": 0.449, "quanta_with_the_chemical_potential_shifted_by_eV": {"-0.2": 10.2, "-0.1": 6.7, "+0.1": 8.4, "+0.2": 10.5}, "percent_in_the_up_spin": 50, "conductivity_over_the_bulk's_if_all_states_had_one_lifetime": 0.127}}, "density_of_states_at_the_chemical_potential_per_eV_and_atom_of_the_conductor": 1.79, "the_bulk's_density_of_states": 0.845, "work_function_eV": 4.28, "excess_energy_eV_per_atom": 1.072, "excess_energy_per_nominal_surface_J_m2": 3.06, "moments_in_the_atoms'_spheres_muB": {"least": -0.79, "most": 0.79, "sum": 0.0}}, "PBEsol+SOC": {"no_result": "It's magnetic in PBEsol, and we added spin–orbit coupling only where there are no moments."}}, "agreement_on_the_conductance_per_area": {"[0001]": {"range_across_methods_as_percent_of_their_mean": 46, "it_is": "below the bulk's in every method"}}, "inside_the_wire": {"about": "In r²SCAN. The shares of the conductance along [0001] weigh each state by its projections on the atoms' spheres, which favour d orbitals.", "a_bond_joins_atoms_of_the_ideal_cut_within_A": 3.17, "percent_of_the_bulk's_bonds_lost": 25, "mean_change_in_a_bond's_length_percent": -1.7, "widest_distance_across_between_nuclei_A": 8.0, "percent_of_atoms_that_lost_a_bond": 75, "percent_of_the_conductance_on_those": 80}, "structure_in_r²SCAN": {"repeat_A": [[4.2646, 0.0, 0.0]], "currents'_directions": {"[0001]": [1.0, 0.0, 0.0]}, "atoms_A": [["Ru", 1.066, 6.191, 9.153], ["Ru", 3.198, 3.438, 7.565], ["Ru", 1.066, 4.819, 6.776], ["Ru", 3.198, 6.199, 7.564], ["Ru", 1.066, 3.46, 9.145], ["Ru", 3.198, 4.818, 9.955], ["Ru", 3.198, 4.827, 5.261], ["Ru", 1.066, 4.829, 11.44], ["Ru", 1.066, 7.508, 6.808], ["Ru", 3.198, 7.508, 9.904], ["Ru", 1.066, 2.158, 6.812], ["Ru", 3.198, 2.131, 9.912], ["Ru", 3.198, 2.195, 5.314], ["Ru", 1.066, 7.466, 11.378], ["Ru", 1.066, 3.529, 4.56], ["Ru", 1.066, 6.123, 4.566], ["Ru", 3.198, 7.47, 5.338], ["Ru", 1.066, 8.757, 9.129], ["Ru", 3.198, 0.873, 7.597], ["Ru", 3.198, 6.146, 12.156], ["Ru", 3.198, 8.762, 7.576], ["Ru", 3.198, 3.508, 12.159], ["Ru", 1.066, 2.19, 11.374], ["Ru", 1.066, 0.895, 9.131]], "their_moments_muB": [-0.04, -0.18, 0.04, 0.0, 0.0, 0.18, 0.09, 0.38, 0.0, -0.09, -0.38, 0.0, -1.1, 1.14, -1.14, 1.26, 1.24, -1.26, -1.2, 1.1, -1.24, 1.2, 1.18, -1.18]}, "notes_on_the_results": {"doubts": ["It has moments in r²SCAN, unlike the bulk in these runs. r²SCAN tends to overestimate a metal's moments, so they may be too large or spurious.", "The methods differ by over half on the largest moment, which is part of their spread."]}, "run_times": ["r²SCAN relaxation of a bulk crystal, in VASP, 2 runs (2 atoms): 24 to 67 s each on 16 vCPUs (AMD EPYC).", "r²SCAN bands of a bulk crystal, in VASP (2 atoms): 178 s on 16 vCPUs (AMD EPYC).", "PBEsol relaxation of a bulk crystal, in VASP, 2 runs (2 atoms): 9 to 29 s each on 16 vCPUs (AMD EPYC).", "PBEsol bands of a bulk crystal, in VASP (2 atoms): 74 s on 16 vCPUs (AMD EPYC).", "RPBE relaxation of a bulk crystal, in VASP, 2 runs (2 atoms): 18 to 44 s each on 16 vCPUs (AMD EPYC, Intel Xeon).", "RPBE bands of a bulk crystal, in VASP (2 atoms): 67 s on 16 vCPUs (AMD EPYC).", "PBEsol bands with spin–orbit coupling of a bulk crystal, in VASP (2 atoms): 340 s on 16 vCPUs (AMD EPYC).", "PBEsol relaxation of a wire, in VASP, 2 runs (24 atoms): 435 to 514 s each on 32 vCPUs (AMD EPYC).", "r²SCAN relaxation of a wire, in VASP, 2 runs (24 atoms): 515 to 2,818 s each on 32 vCPUs (AMD EPYC).", "r²SCAN single point of a wire, in VASP, 5 runs (24 atoms): 616 to 6,973 s each on 32 vCPUs (AMD EPYC, Intel Xeon).", "r²SCAN bands of a wire, in VASP (24 atoms): 4,689 s on 32 vCPUs (AMD EPYC).", "r²SCAN single point of a bulk crystal, in VASP (2 atoms): 27 s on 16 vCPUs (AMD EPYC).", "PBEsol bands of a wire, in VASP (24 atoms): 2,531 s on 32 vCPUs (AMD EPYC).", "PBEsol single point of a wire, in VASP (24 atoms): 395 s on 32 vCPUs (Intel Xeon).", "PBEsol single point of a bulk crystal, in VASP (2 atoms): 78 s on 16 vCPUs (AMD EPYC).", "RPBE bands of a wire, in VASP (24 atoms): 2,055 s on 32 vCPUs (Intel Xeon).", "RPBE single point of a wire, in VASP (24 atoms): 414 s on 32 vCPUs (Intel Xeon).", "RPBE single point of a bulk crystal, in VASP (2 atoms): 18 s on 16 vCPUs (AMD EPYC)."]}